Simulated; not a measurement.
{"formula": "Bi2CuSbO6", "space_group": "P2_1/c", "property": "electronic permittivity and Born charges", "method": {"name": "HSE06 perturbation theory, with the ions held, on the structure from r²SCAN", "program": "dft", "known_error": "In our tests of HSE06 on 19 crystals without moments, the electronic permittivity was typically 2% from the measured one, and at worst 35% too low."}, "notes": ["The indices and the reflectance, at normal incidence, hold well below the gap and above the vibrations, and the polarisability is by Clausius and Mossotti's relation. A single permittivity is a mean over directions, and the single index and the reflectance follow from the mean electronic permittivity. The principal indices are listed lowest first, and the birefringence is their spread.", "Tensors have x along a and y in the plane of a and b, and a Born tensor is that of the atom at its site's listed position, with a row for each direction of the field. An element's sites are numbered in the structure's order.", "The structure's stability wasn't tested in HSE06.", "The values leave out spin–orbit coupling.", "The remaining notes are on the crystal's structure and ground state.", "r²SCAN binds monovalent Cu in oxides too weakly against divalent Cu and the metal, by about 0.1 eV for each Cu atom in our test against measurement. So it makes Cu₂O unstable against CuO and Cu, though the real one is stable.", "r²SCAN puts Cu's and Ag's filled d levels too high, so such a compound's gap is typically 0.8 to 1.5 eV too narrow, and can close.", "With spin–orbit coupling a gap in r²SCAN is usually too narrow, so it needn't be nearer the real one than the gap without."], "values": {"electronic_permittivity": 5.47, "refractive_index": 2.34, "principal_refractive_indices": [2.297, 2.326, 2.395], "birefringence": 0.098, "reflectance_below_the_gap": 0.161, "electronic_polarisability_Å3_per_formula_unit": 19.5, "electronic_permittivity_tensor": [[5.65, 0, -0.14], [0, 5.28, 0], [-0.14, 0, 5.49]], "born_charges_e": [{"site": "Bi", "mean": 4.81, "tensor": [[4.62, 0.57, 0.19], [0.23, 4.35, -0.18], [0.03, -0.05, 5.46]]}, {"site": "Cu", "mean": 1.02, "tensor": [[0.99, -0.11, 0.55], [0.07, 1.06, 0.1], [0.39, 0.09, 1.01]]}, {"site": "Sb", "mean": 4.87, "tensor": [[5.06, -0.33, -0.76], [1.0, 5.34, -0.11], [-0.12, -0.13, 4.19]]}, {"site": "O1", "mean": -2.68, "tensor": [[-2.96, -0.29, -0.17], [-0.41, -1.91, -0.08], [-0.12, -0.28, -3.16]]}, {"site": "O2", "mean": -2.69, "tensor": [[-1.85, 0.21, -0.27], [-0.01, -3.51, -0.4], [-0.36, -0.47, -2.72]]}, {"site": "O3", "mean": -2.38, "tensor": [[-2.83, 0.75, 0.36], [0.63, -2.12, 0.04], [0.32, 0.08, -2.19]]}]}, "structure": {"cell": {"a": 5.828, "b": 6.482, "c": 9.003, "beta": 126.53}, "sites": [["Bi", "4e", 0.257, 0.0576, 0.756], ["Cu", "2a", 0, 0, 0], ["Sb", "2d", 0.5, 0, 0.5], ["O", "4e", 0.1549, 0.1194, 0.4582], ["O", "4e", 0.3316, 0.7179, 0.4405], ["O", "4e", 0.362, 0.0478, 0.2347]], "relaxed_in": "r²SCAN", "starting_structure": "a calculated one from the Alexandria database"}, "ground_state": {"method": "r²SCAN", "program": "dft", "energy_above_hull_meV_per_atom": 99, "magnetic_order": "none"}, "run_times": {"this_property": ["HSE06 single point (20 atoms, 3×3×3 k-mesh): 19 s on 16 vCPUs (AMD EPYC).", "HSE06 DFPT permittivity and Born charges with their ground state (20 atoms, 3×3×3 k-mesh, further k-points of its own for the field's response): 63 s on 32 vCPUs (AMD EPYC).", "Together these used 39 vCPU-minutes."]}}